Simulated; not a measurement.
{"formula": "La3PdPt2", "space_group": "R-3c", "property": "electric field gradients and quadrupole couplings", "method": {"name": "r²SCAN", "program": "our DFT code", "known_error": "These runs use's own PAW data, which differ from the ground state's."}, "notes": ["The gradients are for atoms at rest. Vzz is the tensor's principal value of largest size. A coupling is the size of eQVzz/h, for the isotope's tabulated quadrupole moment Q (Stone, IAEA, INDC(NDS)-0833, 2021).", "Spin–orbit coupling is left out, which can move the gradients at and beside Pt. In our tests it moved some heavy elements' by next to nothing, and Bi's in Bi₂Se₃ by over half.", "We haven't compared a gradient at Pt with measurement, so the known error doesn't cover it."], "caution": "Some of these results are doubtful; see the notes after them.", "values": {"sites": {"La": {"Vzz_1e21_V_per_m2": 14.2, "asymmetry": 0.15, "isotope": "139La", "quadrupole_coupling_size_MHz": 70.7, "highest_NQR_line_MHz": 15.1}, "Pd": {"Vzz_1e21_V_per_m2": -16.8, "asymmetry": 0.0, "isotope": "105Pd", "quadrupole_coupling_size_MHz": 269, "highest_NQR_line_MHz": 80.6}, "Pt": {"Vzz_1e21_V_per_m2": -32.7, "asymmetry": 0.0, "Vzz_axis": "along c (along its bonds to Pd and Pt)"}}}, "structure": {"cell": {"a": 8.006, "c": 17.346}, "sites": [["La", "18e", 0.3275, 0, 0.25], ["Pd", "6b", 0, 0, 0], ["Pt", "12c", 0, 0, 0.1644]], "relaxed_in": "r²SCAN", "starting_structure": "a calculated one from the Alexandria database"}, "ground_state": {"method": "r²SCAN", "program": "our DFT code", "energy_above_hull_meV_per_atom": 58, "magnetic_order": "none"}, "notes_on_the_results": {"notes": ["By Löwdin's projections in our DFT code, Pt's d orbitals hold 8.97 electrons, and dxy + dx²−y² − (dxz + dyz)/2 − dz² is +0.03, with z along the axis of Vzz. These counts move charge from anions to cations, so they compare only between sites with like neighbours, and to about 0.03 electron. A positive imbalance makes Vzz more positive, but uneven p orbitals, which aren't counted, often outweigh it.", "The gradient at Pd and Pt is what is left of large parts that cancel. In our repeats of gradients over 0.3 × 10²¹ V/m² that passed our other checks, our DFT code's and VASP's sizes differed by over a quarter at 3 of 36 sites of Pd.", "At La and Pd, a coarser mesh of k-points may change the gradient by up to a quarter, or by 0.04 × 10²¹ V/m² where it is small."]}, "run_times": {"this_property": ["Our DFT code, r²SCAN single point with electric field gradients (12 atoms, 676 k-points): 73 s on 4 vCPUs (Intel Xeon).", "Our DFT code, r²SCAN single point with electric field gradients on a coarser k-mesh as a check (12 atoms, 7×7×7 k-mesh): 39 s on 4 vCPUs (Intel Xeon).", "Our DFT code, r²SCAN single point (12 atoms, 7×7×7 k-mesh): 43 s on 4 vCPUs (AMD EPYC).", "Together these used 10 vCPU-minutes."]}}